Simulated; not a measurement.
{"formula": "CaZrTi2O7", "space_group": "C2", "property": "elastic stiffness", "method": {"name": "r²SCAN, from the stresses under strains of about 1% with the atoms relaxed, at 0 K", "program": "dft", "known_error": "In our tests of r²SCAN on semiconductors and insulators without moments, the bulk modulus was typically 6% from the measured one (167 crystals), and the shear modulus 4%, mostly too high (57)."}, "notes": ["The constants are the independent ones, in Voigt's notation, with x along a and y in the plane of a and b.", "The first three moduli are a polycrystal's, as Hill's means of Reuss's and Voigt's bounds, and they give the sound speeds and the Debye temperature. The hydrostatic bulk modulus is a single crystal's, in the limit of zero pressure. The minimum conductivity is Cahill's estimate of what vibrations alone would carry in the same solid fully disordered, at high temperature, and isn't the crystal's.", "An elastically stable crystal can still have unstable vibrations.", "The remaining notes are on the crystal's structure and ground state.", "In a wide-gap oxide of Ti, V, Nb, Ta, Mo or W, the gap in r²SCAN is typically 0 to 15% below the measured edge of absorption, by our tests."], "caution": "The crystal's structure or ground state is in some doubt; see the notes after the results.", "values": {"bulk_modulus_GPa": 122, "shear_modulus_GPa": 37.3, "young_modulus_GPa": 102, "poisson_ratio": 0.36, "elastically_stable": true, "elastic_constants_GPa": {"C11": 167, "C12": 110, "C13": 108, "C22": 150, "C23": 97.9, "C33": 191, "C44": 40.7, "C55": 54.2, "C66": 44.1, "C15": 10.5, "C25": 32.3, "C35": 5.7, "C46": 13.5}, "density_g_per_cm3": 3.64, "hydrostatic_bulk_modulus_GPa": 117, "bulk_modulus_bounds_GPa": [117, 127], "shear_modulus_bounds_GPa": [34.0, 40.7], "universal_anisotropy_index": 1.1, "bulk_over_shear_modulus": 3.27, "young_moduli_along_x_y_z_GPa": [75.2, 60.2, 110], "linear_compressibilities_along_x_y_z_per_TPa": [1.82, 4.9, 1.79], "longitudinal_sound_speed_km_per_s": 6.87, "transverse_sound_speed_km_per_s": 3.2, "mean_sound_speed_km_per_s": 3.61, "debye_temperature_K": 445, "minimum_lattice_thermal_conductivity_W_per_m_K": 1.3}, "structure": {"cell": {"a": 6.694, "b": 9.111, "c": 5.161, "beta": 100.73}, "sites": [["Ca", "2a", 0, 0, 0], ["Zr", "2a", 0, 0.6177, 0], ["Ti", "4c", 0.2448, 0.3016, 0.4041], ["O", "2b", 0, 0.2728, 0.5], ["O", "4c", 0.079, 0.7988, 0.2736], ["O", "4c", 0.2043, 0.4734, 0.2134], ["O", "4c", 0.245, 0.6413, 0.8006]], "relaxed_in": "r²SCAN", "starting_structure": "a calculated one from the Open Quantum Materials Database"}, "ground_state": {"method": "r²SCAN", "program": "dft", "energy_above_hull_meV_per_atom": 58, "magnetic_order": "none"}, "notes_on_the_results": {"notes": ["The remaining notes are on the crystal's structure and ground state.", "The crystal lies 58 meV per atom above another structure of this formula, one from the Materials Project in space group P-1."]}, "run_times": {"this_property": ["r²SCAN relaxation in a fixed cell for the elastic constants, 9 runs (11 atoms, 144 k-points): from 9 s (4 steps) to 24 s (6 steps) on 16 vCPUs, summing to 2.1 min."]}}